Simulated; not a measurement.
{"formula": "Cr2TaTe6", "space_group": "C2/m", "property": "one free layer's structure and bands, and the energy to peel it off the crystal", "method": {"name": "r²SCAN+rVV10", "program": "dft", "known_error": "Layers with moments or a Hubbard U are all but untested against measurement, and in our tests of r²SCAN+rVV10 on others its exfoliation energies lay within the wide scatter of measurements for three crystals and 35% under the one measurement for a fourth, and of gapless layers only graphene has been compared, whose work function it put 0.3 eV too low."}, "notes": ["The layer's values leave out spin–orbit coupling.", "The free layer keeps the order of spins that it has within the crystal, and no other was tried.", "r²SCAN can give a metal moments that the real one lacks, so the layer's may be false, and so may the bands that it has with them.", "The shortest contact between the crystal's layers is Te–Te.", "The layer was relaxed with about 14 Å of vacuum between its images, keeping its symmetry, and wasn't tested for distortions or unstable vibrations. Its cell is converged to about 0.3% by its stress, with any steps made between relaxations in fixed cells.", "The space group and the ground state are the bulk crystal's, as are the sizes of the errors in the later notes, though their warnings about the method hold for the layer too.", "The remaining notes are on the crystal's structure and ground state.", "r²SCAN+rVV10 can give a metal moments that are too large, or that the real one lacks, and can choose the wrong order."], "caution": "Some of these results are doubtful; see the notes after them.", "values": {"exfoliation_energy_meV_per_Å2": 20.3, "exfoliation_energy_meV_per_atom": 83, "exfoliation_energy_from_a_better_stacking_meV_per_Å2": 22.6, "layer_band_gap_eV": 0.0, "layer_states_at_fermi_level_per_eV_per_atom": 0.26, "layer_work_function_eV": 5.18, "layer_magnetic_order": "ferromagnetic", "layer_net_moment_μB_per_formula_unit": 5.58, "layer_thickness_between_outermost_nuclei_Å": 3.51, "layer_strain_when_freed_percent": {"least": -1.0, "greatest": -0.5}, "layer_spacing_in_the_crystal_Å": 6.75, "shortest_contact_between_layers_Å": 3.93}, "structure": {"free_layer": {"layer_group_in_its_standard_setting": "c2/m11", "cell": {"a": 3.738, "b": 9.873, "gamma": 100.91}, "columns": ["element", "x", "y", "height_Å", "moment_within_its_sphere_μB"], "atoms": [["Cr", 0.6638, 0.3276, -0.003, 3.0], ["Cr", 0.3362, 0.6724, 0.003, 3.0], ["Ta", 0.0, 0.0, 0.0, 0.11], ["Te", 0.4431, 0.8863, -1.755, -0.05], ["Te", 0.1126, 0.2252, -1.711, -0.1], ["Te", 0.7769, 0.5538, -1.588, -0.17], ["Te", 0.2231, 0.4462, 1.588, -0.17], ["Te", 0.8874, 0.7748, 1.711, -0.1], ["Te", 0.5568, 0.1137, 1.755, -0.05]], "relaxed_in": "r²SCAN+rVV10"}, "bulk_crystal": {"cell": {"a": 13.686, "b": 3.774, "c": 10.951, "beta": 118.64}, "sites": [["Cr", "4i", 0.3371, 0, 0.6736], ["Ta", "2a", 0, 0, 0], ["Te", "4i", 0.0011, 0, 0.2536], ["Te", "4i", 0.3245, 0, 0.4193], ["Te", "4i", 0.3296, 0, 0.9169]], "relaxed_in": "r²SCAN+rVV10", "starting_structure": "a calculated one from the Alexandria database"}}, "ground_state": {"method": "r²SCAN+rVV10", "program": "dft", "energy_above_hull_meV_per_atom": 21, "magnetic_order": "ferromagnetic", "kind_of_order_is_decided_in_this_method": false}, "notes_on_the_results": {"notes": ["By an estimate from runs of rigid layers, the crystal would gain 2.4 meV/Å² by sliding its layers to another stacking.", "The remaining notes are on the crystal's structure and ground state.", "The magnetic order is undecided, since the lowest states are too close to rank with confidence."]}, "run_times": {"this_property": ["r²SCAN+rVV10 single point, 11 runs (9 atoms, spin-polarised): from 26 s (90 k-points, cell with vacuum) to 86 s (900 k-points) on 16 vCPUs (AMD EPYC), summing to 12 min.", "r²SCAN+rVV10 relaxation in a fixed cell, 5 runs (9 atoms, 90 k-points, spin-polarised, cell with vacuum): from 33 s (5 steps) to 47 s (6 steps) on 16 vCPUs, summing to 3.2 min.", "r²SCAN+rVV10 single point with band energies (9 atoms, 90 k-points, bands at 96 k-points, spin-polarised, cell with vacuum): 51 s on 16 vCPUs (AMD EPYC).", "Together these used 4.3 vCPU-hours."]}}